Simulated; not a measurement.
{"formula": "C13H20N2O", "space_group": "P-1", "property": "point defect", "of": {"defect": "F on O's site"}, "method": {"name": "r²SCAN+rVV10 supercell at one k-point, searched from several starting structures in PBEsol, relaxed in VASP, given its energies by single points in our DFT code, corrected for its size, and set against HSE06's band edges", "program": "VASP 6.6.1 for the supercells' structures, with our DFT code for their energies, our DFT code for the band edges and the permittivity, and pydefect 0.10.1 for the correction", "known_error": "Twenty donors' levels were 0.15 eV from measured ones on average, but the seven deeper than 0.1 eV were 0.4 off and the worst 1.4; formation energies were 0.5 eV off for Schottky and Frenkel pairs, nearly all in halides, and a like calculation of neutral oxygen vacancies was 0.8 eV off. All those tests but the oxygen vacancies' had VASP's energies for the supercells, and not our DFT code's. The cells weren't relaxed again in our DFT code, which would usually change the energies only slightly. A capture's relaxation and emission peak are more sensitive to that."}, "notes": ["Charges from +1 to −1 were calculated, in a supercell of 216 atoms whose images lie 12.5 Å apart. There, at one mean-value k-point, away from Γ, VASP relaxed eleven defect structures with PBEsol, and then, with r²SCAN+rVV10, the best at each charge that the defect held. A relaxation stops, often at its first step in the second functional, once it is predicted to gain under 4 meV more in the first or 8 meV in the second, and that gain is counted. One that runs out of steps may have up to 50 meV left. The size correction (after Kumagai and Oba) uses a static permittivity of 2.9 to 3.1 by axis.", "The remaining notes are on the crystal's structure and ground state.", "In a crystal of molecules, the gap in r²SCAN+rVV10 was typically 35 to 45% narrower than by G₀W₀ in our tests."], "caution": "Some of these results are doubtful; see the notes after them.", "structure": {"cell": {"a": 6.942, "b": 8.027, "c": 10.861, "alpha": 89.12, "beta": 87.48, "gamma": 67.04}, "sites": [["C", "2i", 0.096, 0.2055, 0.2237], ["C", "2i", 0.1454, 0.7056, 0.7964], ["C", "2i", 0.1772, 0.6053, 0.9201], ["C", "2i", 0.1994, 0.2007, 0.4363], ["C", "2i", 0.2024, 0.3397, 0.2365], ["C", "2i", 0.1994, 0.3736, 0.3754], ["C", "2i", 0.2043, 0.8081, 0.2443], ["C", "2i", 0.2061, 0.9217, 0.3525], ["C", "2i", 0.2297, 0.8514, 0.8047], ["C", "2i", 0.2637, 0.5712, 0.6937], ["C", "2i", 0.2653, 0.9331, 0.9078], ["C", "2i", 0.3328, 0.0709, 0.8671], ["C", "2i", 0.3373, 0.0689, 0.7401], ["H", "2i", 0.0769, 0.8745, 0.183], ["H", "2i", 0.0598, 0.4899, 0.4044], ["H", "2i", 0.081, 0.6926, 0.9946], ["H", "2i", 0.0857, 0.2262, 0.514], ["H", "2i", 0.1252, 0.4639, 0.1849], ["H", "2i", 0.137, 0.4872, 0.9151], ["H", "2i", 0.1672, 0.1151, 0.1456], ["H", "2i", 0.1956, 0.6838, 0.2798], ["H", "2i", 0.2147, 0.4575, 0.6941], ["H", "2i", 0.2409, 0.6332, 0.6024], ["H", "2i", 0.2436, 0.8974, 1.0019], ["H", "2i", 0.2648, 0.9062, 0.6132], ["H", "2i", 0.3412, 0.5585, 0.9439], ["H", "2i", 0.3529, 0.7728, 0.1916], ["H", "2i", 0.3347, 0.3999, 0.4019], ["H", "2i", 0.3535, 0.1162, 0.4694], ["H", "2i", 0.3634, 0.2763, 0.1995], ["H", "2i", 0.3757, 0.1585, 0.9245], ["H", "2i", 0.3833, 0.1483, 0.6731], ["H", "2i", 0.4312, 0.5168, 0.7094], ["O", "2i", 0.2689, 0.8473, 0.4526], ["N", "2i", 0.15, 0.1012, 0.3386], ["N", "2i", 0.2755, 0.9356, 0.7035]], "relaxed_in": "r²SCAN+rVV10", "starting_structure": "a measured one from the Crystallography Open Database"}, "values": {"host_band_gap_eV": 5.29, "stable_charges": [1, 0, -1], "transition_levels": [{"charges": "+1/0", "above_valence_band_eV": 1.82, "below_conduction_band_eV": 3.46}, {"charges": "0/-1", "above_valence_band_eV": 3.48, "below_conduction_band_eV": 1.81}], "formation_energy_with_fermi_level_at_valence_band_top_eV": {"+1": 1.16, "0": 2.98, "-1": 6.46}, "formation_energy_with_fermi_level_in_mid_gap_eV": 2.98, "growth_for_these_energies": {"chemical_potentials_from_elements_at_0_K_eV": {"F": -4.01, "O": -2.62}, "in_equilibrium_with": ["the phases into which the crystal would decompose, in its place", "elemental C", "solid CH₄ from the Materials Project", "solid NH₃ from the Materials Project", "solid NH₃·H₂O", "solid NH₄F·NH₃ from the Materials Project"]}, "unpaired_electrons": {"+1": 0, "0": 1, "-1": 0}, "capture_of_a_carrier": {"charge_before": 1, "captures": "electron", "zero_phonon_line_eV": 3.46, "relaxation_energy_eV": 1.02, "mean_phonon_energy_meV": 113, "huang_rhys_factor": null, "classical_barrier_to_nonradiative_capture_eV": 1.45, "emission_peak_if_radiative_eV": 2.44, "emission_width_at_300_K_eV": 0.81}}, "ground_state": {"method": "r²SCAN+rVV10", "program": "our DFT code", "energy_above_hull_meV_per_atom": 108, "magnetic_order": "none"}, "notes_on_the_results": {"notes": ["Aligned by the mean electrostatic potential, HSE06's valence-band top lies 0.40 eV below r²SCAN+rVV10's, and its conduction-band bottom 0.50 eV above r²SCAN+rVV10's, whose gap is 4.39 eV with the supercell's settings. Unless it is said below, a deep level stays put while those edges move, so its depth changes by that edge's shift.", "The formation energies and levels are from single points in our DFT code with r²SCAN+rVV10, at the same k-point, on the structures that VASP relaxed: the perfect cell's and the defect's at charges of +1, 0 and −1. The elements' energies are our DFT code's too, as the chemical potentials are. The structures, the spins, the orbitals that decide which states count and the relaxation that follows a capture are VASP's. So are r²SCAN's own gap and band edges above, and the energy by which the perfect crystal traps a carrier, which therefore compares only roughly with the energies here.", "At a charge of +1, it has 1 C at 1.35 Å, where O had 1 C at 1.24 Å, and 2 H atoms have moved 1.0 Å off their sites. At a charge of 0, with one unpaired electron and 59% of the atoms' spin on one C, it has 1 C at 1.45 Å, where O had 1 C at 1.24 Å, and lies 0.4 Å off the site. At a charge of −1, it has 1 H at 1.35 Å, where O had 1 C at 1.24 Å (of which 1 C is now 2.78 Å away), and lies 1.4 Å off the site.", "By these energies the crystal can't form from H₂, N₂ and O₂ at 1000 K and 1 bar (−0.71 eV for H, −1.03 eV for N and −1.10 eV for O), so, of the growths that its competing phases allow, the one that needs the least of those gases is taken, whether or not it is the best. These energies put the crystal 108 meV per atom above its competing phases of other formulas, so it is taken as level with them, which narrows the chemical potentials' range or fixes them.", "At a charge of +1 the defect can capture an electron from the conduction-band bottom, which frees 3.46 eV. The atoms then move, and give 1.02 eV to phonons, so the emission peaks at 2.44 eV. Of that relaxation, 0.07 eV is the correction for the cell's size, mostly for the ions' polarisation beyond it. The motion and its forces are only those within the cell. By the forces that set off that motion, the phonons' mean energy is 113 meV, and so the Huang–Rhys factor is 9.0. That makes the band 0.80 eV wide at half its height in the cold, and 0.81 eV at 300 K. The two states' parabolas cross 1.5 eV up, which is the classical barrier to capture without light. Any error in HSE06's gap passes into these energies. Stiff modes rule the phonons' mean energy, and far softer ones may rule the atoms' motion, so that Huang–Rhys factor can't be trusted. The electron is taken from its band's edge, though by this method it first traps itself in this crystal, by 0.85 eV, which would lower the zero-phonon line by as much. In our tests in GaN, this method's emission peaks were 0.15 to 0.9 eV too low.", "No growth is in equilibrium with so unstable a crystal. Its own atoms' chemical potentials are on average 0.11 eV higher than those that are used, and one element's may be many times that, which would shift the formation energies, but not the levels.", "Only the nearest neighbours are listed, so longer bonds may be left out. HSE06 often makes so wide a gap too narrow, by a few tenths of an eV or, in the widest, by over 2 eV, so levels may lie further from one edge or both than is given, and one just inside the true gap may be missed. The edges' error also passes into the formation energies of charged states, and of those with a shallow or localised carrier.", "The remaining notes are on the crystal's structure and ground state.", "Its volume ends 6% smaller than in the measured structure from which it began. The calculation leaves out thermal and zero-point expansion."]}, "run_times": {"this_property": ["Our DFT code, r²SCAN single point, 2 runs (72 atoms): 5 s (18 k-points) and 18 s (80 k-points) on 16 vCPUs (AMD EPYC).", "Our DFT code, r²SCAN single point with band energies, 4 runs (72 atoms): from 13 s (18 k-points, bands at 46 k-points) to 25 s (48 k-points, bands at 4 k-points) on 16 vCPUs, summing to 68 s.", "Our DFT code, HSE06 single point with band energies (72 atoms, 12 k-points, bands at 2 k-points): 5.1 min on 16 vCPUs (Intel Xeon).", "Our DFT code, r²SCAN DFPT Γ-point phonons, permittivity and Born charges with their ground state (72 atoms, 18 k-points, further k-points of its own for the field's response): 3.5 min on 16 vCPUs (Intel Xeon).", "pydefect, finite-size charge corrections, 13 runs: 2 to 4 s each on 4 vCPUs, summing to 39 s.", "Our DFT code, r²SCAN+rVV10 single point, 4 runs (216 atoms, 1 k-point): from 38 s (charged cell) to 2.8 min (spin-polarised) on 4 vCPUs (Intel Xeon), summing to 5.4 min.", "Our DFT code, r²SCAN+rVV10 single point with band energies (72 atoms, 48 k-points, bands at 4 k-points): 18 s on 16 vCPUs (Intel Xeon).", "Its runs, timed or not, include those on the perfect crystal, and any on an element, but not those behind its hull of competing phases."]}}